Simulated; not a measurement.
{"material": "amorphous Ti₉₂Nb₈ oxide", "family": "optical oxide films and glasses", "design": {"base": "Ti", "second": "Nb", "second_percent": 8, "third": null, "third_percent": 0, "fourth": null, "fourth_percent": 0}, "nominal_atomic_percent": {"Nb": 2.63, "O": 67.11, "Ti": 30.26}, "method": "One cell of this glass, which learned potentials quenched from the melt and DFT then relaxed. One cell's values scatter about the glass's. Springs kept the hot anions from pairing. So fast a quench leaves more disorder than a real glass has, and the composition may really crystallise or unmix. VASP then calculated the cells in r²SCAN+rVV10 at one k-point, without spin. A learned potential proposes how the ions follow a strain or a field, and directions in which it slides are pinned. That can leave one cell's modulus a fifth too high. The moduli are Voigt's averages, an upper bound. Neighbours are counted within 1.32 times the cation's usual distance to its three nearest anions, and their means are over the cations. The mean bond length averages each kind of bond's median. The formation energy is from the elements' crystals and molecules, with no correction. The electrons' responses are plain r²SCAN's. The spectrum is of independent electrons on a finer mesh, with the empty bands raised by HSE06's shift. Tauc's line is fitted where α is 30,000 to 200,000 per cm, and no gap is given where it ends well below the cells' lowest transitions. The index is at 633 nm, from ε∞ in a finite field, with that spectrum's dispersion.", "check_against_measurements": {"summary": "Against measurements on dense films and bulk glasses of oxides and oxynitrides, this method's mean error, and its root-mean-square error in a change, were: density 1% low and 5% (45 cases); Young's modulus 18% low and 21% (29 cases); index 1% high and 3% (34 cases); dielectric constant κ 3% low and 37% (76 cases); Tauc gap 13% low and 23% (31 cases, and 1 with no value). Over amorphous materials of all sorts, they were 1% high and 2% for 50 bond lengths, and 1% high and 13% for 53 coordination numbers. No formation energy or thermal conductivity was compared.", "properties": {"density": {"bar": "met", "least_change_taken_as_resolved": "12%"}, "Young's modulus": {"bar": "missed, with an error in a change of 21% (23% among films), against a bar of 11% and 64% for predicting no change", "least_change_taken_as_resolved": "26%"}, "refractive index": {"bar": "missed, with an error in a change of 4.1% among films, against a bar of 3.5% and 19% for predicting no change", "least_change_taken_as_resolved": "7%"}, "dielectric constant κ": {"bar": "missed, with an error in a change of 37% (45% among films), against a bar of 15% and 90% for predicting no change", "least_change_taken_as_resolved": "57%"}, "Tauc gap": {"bar": "missed, with an error in a change of 23%, against a bar of 9% and 39% for predicting no change", "least_change_taken_as_resolved": "26%"}, "mean bond length": {"bar": "missed, with an error in a change of 2.7% among films, against a bar of 2% and 22% for predicting no change", "least_change_taken_as_resolved": "4%"}, "mean coordination number": {"bar": "missed, with an error in a change of 13% (15% among films), against a bar of 10% and 69% for predicting no change", "least_change_taken_as_resolved": "17%"}}}, "atoms_in_the_cell": {"Nb": 2, "O": 67, "Ti": 31}, "density_g_per_cm3": 4.048, "youngs_modulus_gpa": 128.168, "mean_coordination": 5.818, "mean_bond_length_angstrom": 1.96, "formation_energy_ev_per_atom": -3.257, "static_dielectric_constant": 26.641, "refractive_index": 2.428, "tauc_gap_ev": 4.025, "bulk_modulus_gpa": 102.006, "shear_modulus_gpa": 49.655, "electronic_dielectric_constant": 5.538, "hse06_gap_between_levels_at_gamma_ev": 3.978, "failures": [], "structure_from_the_learned_potential": {"cubic_cell_side_angstrom": 10.388, "positions_angstrom": {"Nb": [[3.52, 7.543, 9.523], [1.073, 2.347, 5.327]], "O": [[4.941, 4.396, 0.39], [8.28, 4.34, 2.351], [1.099, 2.041, 2.203], [7.734, 0.851, 9.363], [8.589, 9.859, 0.748], [4.474, 0.903, 3.51], [9.952, 5.868, 9.515], [2.646, 3.302, 4.339], [3.116, 0.785, 1.372], [2.591, 6.706, 7.801], [9.854, 1.18, 4.451], [3.48, 5.043, 6.147], [7.482, 7.671, 3.225], [4.134, 4.151, 8.348], [3.445, 5.648, 3.183], [6.677, 3.047, 7.744], [7.214, 7.907, 0.404], [8.141, 0.778, 6.563], [9.314, 9.485, 3.283], [5.796, 8.237, 5.792], [10.264, 3.583, 4.402], [4.107, 8.647, 7.932], [0.531, 4.813, 1.184], [0.643, 6.274, 4.441], [6.918, 2.198, 2.625], [5.334, 6.81, 8.938], [2.771, 3.542, 1.371], [2.468, 0.22, 8.557], [2.493, 5.796, 10.001], [7.628, 2.768, 4.843], [4.661, 8.788, 3.164], [5.965, 5.428, 4.609], [1.672, 3.437, 9.048], [6.68, 2.733, 0.236], [6.529, 9.511, 8.18], [5.475, 0.819, 6.229], [6.142, 0.124, 1.255], [8.759, 8.74, 5.775], [1.064, 8.794, 6.616], [6.777, 0.083, 4.261], [9.083, 1.526, 2.05], [3.764, 9.185, 0.204], [8.009, 7.624, 8.211], [9.515, 3.15, 0.017], [9.67, 9.417, 8.658], [0.805, 9.752, 1.352], [9.678, 7.114, 1.409], [3.492, 9.858, 5.814], [9.983, 6.48, 7.028], [6.323, 5.65, 1.957], [1.991, 6.896, 1.769], [5.34, 3.283, 5.499], [4.431, 6.878, 0.781], [2.73, 2.007, 6.815], [4.922, 1.469, 8.716], [1.481, 8.917, 3.634], [8.423, 5.336, 4.91], [6.807, 5.827, 7.115], [8.787, 4.286, 7.064], [3.157, 7.362, 5.091], [7.544, 5.253, 9.859], [0.23, 1.675, 6.907], [4.812, 3.314, 2.986], [1.598, 8.211, 9.798], [1.16, 4.174, 6.497], [1.903, 1.018, 4.194], [0.914, 1.292, 10.064]], "Ti": [[7.024, 4.321, 6.076], [9.804, 8.337, 7.169], [7.635, 1.188, 0.912], [3.844, 0.658, 7.288], [6.828, 1.088, 7.67], [2.936, 2.178, 2.835], [1.039, 3.026, 0.606], [8.814, 2.718, 3.392], [5.074, 9.574, 4.764], [6.216, 6.427, 0.211], [9.152, 4.736, 0.581], [2.0, 10.141, 0.099], [0.821, 6.733, 0.33], [4.555, 10.019, 1.818], [0.58, 0.02, 3.051], [2.561, 4.819, 7.775], [8.564, 8.408, 1.938], [5.42, 3.184, 9.122], [10.199, 5.19, 5.629], [7.339, 5.935, 3.548], [2.001, 7.184, 3.658], [6.157, 3.759, 1.72], [5.882, 1.998, 4.28], [6.158, 7.809, 7.501], [4.135, 4.573, 4.629], [8.468, 10.292, 4.938], [3.341, 5.355, 1.356], [8.041, 9.306, 9.412], [2.758, 8.222, 6.567], [1.371, 1.774, 8.297], [8.535, 5.703, 8.165]]}}, "structure_relaxed_by_dft": {"cubic_cell_side_angstrom": 10.399, "positions_angstrom": {"Nb": [[3.531, 7.537, 9.528], [1.062, 2.342, 5.339]], "O": [[4.928, 4.398, 0.406], [8.299, 4.336, 2.351], [1.089, 2.044, 2.207], [7.732, 0.86, 9.377], [8.584, 9.884, 0.746], [4.484, 0.899, 3.536], [9.948, 5.876, 9.532], [2.632, 3.312, 4.334], [3.111, 0.772, 1.398], [2.585, 6.711, 7.812], [9.876, 1.191, 4.461], [3.467, 5.046, 6.154], [7.477, 7.68, 3.216], [4.142, 4.157, 8.367], [3.47, 5.659, 3.187], [6.696, 3.057, 7.74], [7.222, 7.915, 0.388], [8.168, 0.778, 6.566], [9.326, 9.513, 3.283], [5.822, 8.258, 5.801], [10.276, 3.596, 4.416], [4.139, 8.613, 7.942], [0.502, 4.815, 1.164], [0.694, 6.281, 4.476], [6.909, 2.203, 2.645], [5.342, 6.781, 8.955], [2.748, 3.554, 1.386], [2.5, 0.225, 8.561], [2.501, 5.802, 10.016], [7.63, 2.781, 4.867], [4.644, 8.797, 3.167], [5.975, 5.399, 4.593], [1.67, 3.442, 9.05], [6.687, 2.752, 0.248], [6.547, 9.534, 8.17], [5.496, 0.836, 6.232], [6.139, 0.129, 1.267], [8.771, 8.741, 5.774], [1.067, 8.815, 6.615], [6.784, 0.074, 4.28], [9.075, 1.54, 2.073], [3.765, 9.189, 0.2], [8.013, 7.636, 8.217], [9.52, 3.116, 0.019], [9.679, 9.433, 8.669], [0.803, 9.783, 1.353], [9.705, 7.182, 1.409], [3.51, 9.874, 5.848], [9.995, 6.497, 7.04], [6.343, 5.637, 1.942], [1.979, 6.86, 1.779], [5.318, 3.281, 5.507], [4.438, 6.889, 0.784], [2.733, 2.033, 6.81], [4.938, 1.498, 8.722], [1.489, 8.915, 3.631], [8.441, 5.365, 4.897], [6.807, 5.84, 7.104], [8.795, 4.306, 7.064], [3.199, 7.384, 5.1], [7.553, 5.254, 9.846], [0.242, 1.652, 6.917], [4.785, 3.302, 2.987], [1.605, 8.214, 9.812], [1.142, 4.169, 6.508], [1.919, 1.014, 4.205], [0.95, 1.298, 10.081]], "Ti": [[7.025, 4.328, 6.082], [9.822, 8.355, 7.171], [7.642, 1.188, 0.916], [3.855, 0.691, 7.285], [6.854, 1.1, 7.673], [2.944, 2.178, 2.847], [1.038, 3.019, 0.616], [8.814, 2.737, 3.416], [5.075, 9.578, 4.772], [6.232, 6.431, 0.207], [9.147, 4.704, 0.568], [2.002, 10.136, 0.093], [0.803, 6.738, 0.329], [4.55, 10.01, 1.808], [0.597, 0.023, 3.062], [2.563, 4.817, 7.773], [8.567, 8.442, 1.949], [5.441, 3.208, 9.127], [10.207, 5.196, 5.635], [7.345, 5.944, 3.545], [2.031, 7.186, 3.663], [6.143, 3.748, 1.737], [5.874, 1.989, 4.299], [6.155, 7.817, 7.514], [4.126, 4.575, 4.627], [8.48, 10.301, 4.948], [3.352, 5.363, 1.345], [8.048, 9.322, 9.412], [2.764, 8.222, 6.577], [1.387, 1.777, 8.309], [8.546, 5.732, 8.169]]}}, "run_times": ["melt and quench on the learned potential PET-MAD-S 1.6, 6 runs (100 to 101 atoms): 7,692 to 8,752 s each on 4 vCPUs (AMD EPYC).", "r²SCAN+rVV10 relaxation in VASP, 6 runs (100 to 101 atoms): 389 to 8,780 s each on 16 vCPUs (AMD EPYC, Intel Xeon).", "r²SCAN response to a field in VASP, 4 runs (100 to 101 atoms): 1,109 to 1,832 s each on 16 vCPUs (AMD EPYC, Intel Xeon).", "r²SCAN+rVV10 force constants in VASP, 4 runs (100 to 101 atoms): 768 to 2,057 s each on 16 vCPUs (AMD EPYC, Intel Xeon).", "r²SCAN+rVV10 elastic constants in VASP, 6 runs (100 to 101 atoms): 2,105 to 4,364 s each on 16 vCPUs (AMD EPYC, Intel Xeon).", "HSE06 levels in VASP, 4 runs (100 to 101 atoms): 173 to 356 s each on 16 vCPUs (AMD EPYC, Intel Xeon).", "r²SCAN optical spectrum in VASP, 4 runs (100 to 101 atoms): 622 to 1,093 s each on 16 vCPUs (AMD EPYC, Intel Xeon)."]}